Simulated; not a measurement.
{"formula": "ZrCu2Zn3", "space_group": "P6/mmm", "property": "Bader charges", "method": {"name": "r²SCAN, with Bader's analysis of the density", "program": "our DFT code", "known_error": "In our tests on over 100 crystals, our DFT code's and VASP's mean charges of an element differed by 0.01 e in the median, and by about 0.3 e at most, in perchlorates, where our DFT code's match a calculation with all the electrons."}, "notes": ["A Bader charge is not an oxidation state: in a salt it's usually smaller, and in an alloy it also counts how the atoms share the space.", "Our own script averages the atoms' charges, and gives any maximum of the density on a bond between two like atoms of a non-metal or metalloid to those atoms.", "Electrons between the atoms, as in an electride, count as an atom's unless the density has a maximum there."], "values": {"mean_charges_e": {"Zr": 1.57, "Cu": -0.52, "Zn": -0.18}, "mean_basin_volumes_Å3": {"Zr": 15.9, "Cu": 14.1, "Zn": 14.3}}, "structure": {"cell": {"a": 4.949, "c": 4.101}, "sites": [["Zr", "1a", 0, 0, 0], ["Cu", "2c", "1/3", "2/3", 0], ["Zn", "3g", 0.5, 0, 0.5]], "relaxed_in": "r²SCAN", "starting_structure": "a calculated one from the Alexandria database"}, "ground_state": {"method": "r²SCAN", "program": "our DFT code", "energy_above_hull_meV_per_atom": 2, "magnetic_order": "none"}, "run_times": {"this_property": ["Our DFT code, r²SCAN single point with Bader charges (6 atoms, 1,200 k-points): 15 s on 4 vCPUs (AMD EPYC)."]}}